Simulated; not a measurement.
{"formula": "Hf6MoFe5", "space_group": "Cmmm", "property": "orbital make-up of the electronic states", "method": {"name": "r²SCAN, with Löwdin's projections of the states", "program": "our DFT code", "known_error": "In our tests on 61 crystals, our DFT code and VASP agreed within 0.05 eV on a centre and 1 point on a share nine times in ten, but another choice of orbitals often changes a share by 10 to 60% of itself, and typically moves a centre by 0.1 eV, or by 0.3 for an early metal's d and 0.7 for a metal's p."}, "notes": ["Our DFT code projects the states on free atoms' orbitals, made orthogonal by Löwdin's method, and our own script averages over energy, so counts and shares are approximate.", "A shell's centre is the mean energy of the middle 80% of its filled states, over all its element's atoms, and its marks are the means around their 10% and 90% points. Its count includes its share of the bonds, so a formally empty shell has one too.", "Energies are from the Fermi level, and states are counted down to −12 eV, or −17 for Hf 5d and Mo 4d. A shell may have gaps between its marks, so its centre is a mean and needn't be a level. Weight in a distant band can pull a mark far out, and the centre too.", "Densities of states are of both spins, and are converged to about 5%, except beside narrow peaks and in dips. Those at the Fermi level are averaged over about 0.1 eV, so beside a steep edge they take in its tail.", "The rest of the states lies in shells that aren't named, such as most elements' outer s, or in no orbital, as between the atoms. Most metals' empty p shells aren't projected on, so their neighbours' counts and shares take in part of that weight.", "These states are calculated without spin–orbit coupling, which would split Hf 5d.", "The remaining notes are on the crystal's structure and ground state.", "r²SCAN puts the magnetic metals Cr, Fe and Co too low in energy beside many of their compounds, so one that has been made can seem unstable, most of all where that element is among its competing phases.", "r²SCAN can give a metal moments that are too large, or that the real one lacks, and can choose the wrong order."], "structure": {"cell": {"a": 4.498, "b": 13.599, "c": 6.282}, "sites": [["Hf", "4k", 0, 0, 0.2524], ["Hf", "8n", 0, 0.3299, 0.2499], ["Mo", "2b", 0.5, 0, 0], ["Fe", "2c", 0.5, 0, 0.5], ["Fe", "4i", 0, 0.1685, 0], ["Fe", "4j", 0, 0.1668, 0.5]], "relaxed_in": "r²SCAN", "starting_structure": "a calculated one from the Alexandria database"}, "values": {"filled_shells": {"Hf 5d": {"electrons_per_atom": 3.1, "centre_eV": -2.12, "lower_mark_eV": -3.9, "upper_mark_eV": -0.6}, "Mo 4d": {"electrons_per_atom": 5.6, "centre_eV": -1.61, "lower_mark_eV": -3.5, "upper_mark_eV": -0.4}, "Fe 3d": {"electrons_per_atom": 6.9, "centre_eV": -1.57, "lower_mark_eV": -3.0, "upper_mark_eV": -0.5}}, "states_at_the_fermi_level_per_eV_per_atom": 0.6, "mean_states_per_eV_per_atom_in_ranges_from_the_fermi_level": {"−1.5 to 0 eV": 1.64, "−0.3 to 0 eV": 0.75, "0 to 0.3 eV": 0.54, "0 to 1.5 eV": 0.61}, "shares_at_the_fermi_level_percent": {"Fe 3d": 51, "Hf 5d": 22, "Mo 4d": 12, "the rest": 16}, "states_at_the_fermi_level_per_eV_per_atom_of_its_element": {"Hf 5d": 0.26, "Mo 4d": 0.83, "Fe 3d": 0.74}}, "ground_state": {"method": "r²SCAN", "program": "our DFT code", "energy_above_hull_meV_per_atom": 111, "magnetic_order": "ferrimagnetic"}, "notes_on_the_results": {"notes": ["Within 1.5 eV of the Fermi level the density of states, per eV and atom and averaged over about 0.1 eV, is highest (2.26) at the lower end of that range. Within 1.5 eV of the Fermi level it is lowest (0.40) at +0.35 eV."]}, "run_times": {"this_property": ["Our DFT code, r²SCAN single point with density of states (12 atoms, 384 k-points, 2,475-point k-mesh for the density of states, spin-polarised): 6.3 min on 16 vCPUs (Intel Xeon)."]}}